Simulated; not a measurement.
{"series": "A molecule breaks one of a surface atom's bonds (the etchant: I₂; the proton's relay: none; the atom's end groups: I; the atom's bonds to the solid: 3; the kind of bond: one to the solid)", "what_changes": "the surface and its site, and where an atom has unlike bonds the one that breaks", "about": "These values are gathered from the members' own records, and the series may have further members that aren't given here. A pair of members is compared in the methods that have both. The methods disagree on it if two put it in opposite orders, each by more than any stated margin, and it's otherwise too close to tell if one is within that margin. Signs are counted likewise. A percentage is null where the mean size is within the margin. Agreement between methods doesn't show that they're right.", "quantities": [{"quantity": "the adsorption energy, in eV", "methods_and_checks": [{"for": ["Ge(111), with one H on each top Ge atom; site 1; (*Ge)₃GeI; bond to *Ge (a back bond)"], "about": "Plane-wave PAW DFT on slabs in the DFT code, with no zero-point terms. A learned potential proposed the structures, r²SCAN+rVV10 converged them, and any other method is a single point on those. Where 17 saddles from the same search were set against experiments, mostly for small molecules on silicon and metals, r²SCAN+rVV10's energy from the gas was off by 0.38 eV on average (70% of their mean size), and too low in 16. Against seven measured activation energies of eliminations from silanes, halodisilanes and germanes in the gas, r²SCAN+rVV10 with zero-point terms was off by 0.18 eV on average (8%), and missed our mark on the changes between like reactions (0.28 eV off, or about 100% of their mean size). On those molecules ωB97M-V (7%) and CCSD(T) (5%) met our marks. The highest step of one atom's removal didn't predict the measured activation energies of eight whole etches of Si and SiO₂, and missed our mark. Three of those, all by halogens or their atoms, had a stage for which no path to a stable product was found, and the other five were off by 0.8 eV on average (about 80%). RPBE has no dispersion term, so can put a state that dispersion binds, as it does a large adsorbed molecule, far too high. The methods' agreement is therefore also counted without it. A value “on a cluster” is a hybrid's on the slab, corrected to the named method on a cluster that is cut from it, and so isn't independent of that hybrid's."}, {"for": ["Si(100)-(2×1), with one I on each dimer atom; site 1; (*Si)₂(*SiI)SiI; bond to *SiI (a dimer bond)"], "about": "Plane-wave PAW DFT on slabs in the DFT code, with no zero-point terms. A learned potential proposed the structures, r²SCAN+rVV10 converged them, and any other method is a single point on those. Where 17 saddles from the same search were set against experiments, mostly for small molecules on silicon and metals, r²SCAN+rVV10's energy from the gas was off by 0.38 eV on average (70% of their mean size), and too low in 16. Against seven measured activation energies of eliminations from silanes, halodisilanes and germanes in the gas, r²SCAN+rVV10 with zero-point terms was off by 0.18 eV on average (8%), and missed our mark on the changes between like reactions (0.28 eV off, or about 100% of their mean size). On those molecules ωB97M-V (7%) and CCSD(T) (5%) met our marks. The highest step of one atom's removal didn't predict the measured activation energies of eight whole etches of Si and SiO₂, and missed our mark. Three of those, all by halogens or their atoms, had a stage for which no path to a stable product was found, and the other five were off by 0.8 eV on average (about 80%). RPBE has no dispersion term, so can put a state that dispersion binds, as it does a large adsorbed molecule, far too high. The methods' agreement is therefore also counted without it."}], "members": [{"member": "Ge(111), with one H on each top Ge atom; site 1; (*Ge)₃GeI; bond to *Ge (a back bond)", "note": "Its own record lists a doubt. In its product one of the etchant's halogens bridges two atoms.", "r²SCAN+rVV10": -0.43, "HSE06-D3(BJ)": -0.58, "rev-vdW-DF2": -0.44, "RPBE": 0.04, "ωB97M-V on a cluster": -0.36}, {"member": "Si(100)-(2×1), with one I on each dimer atom; site 1; (*Si)₂(*SiI)SiI; bond to *SiI (a dimer bond)", "note": "Its own record lists a doubt. Its layer is crowded, and the value includes that strain or its relief. In its product one of the surface's halogens bridges two atoms. In its product one of the surface's halogens bridges two atoms. In its product one of the etchant's halogens bridges two atoms.", "r²SCAN+rVV10": -0.37, "HSE06-D3(BJ)": -0.45, "rev-vdW-DF2": -0.36, "RPBE": -0.02}], "agreement": {"margin": 0.03, "all methods but RPBE and ωB97M-V on a cluster": {"on_each_member's_sign": {"agree": 2, "disagree": 0}, "on_each_pair's_order": {"agree": 1, "disagree": 0}}, "all methods": {"on_each_member's_sign": {"agree": 0, "disagree": 1, "too_close_to_tell": 1}, "on_each_pair's_order": {"agree": 0, "disagree": 1}}, "HSE06-D3(BJ) against r²SCAN+rVV10": {"on_each_member's_sign": {"agree": 2, "disagree": 0}, "on_each_pair's_order": {"agree": 1, "disagree": 0}, "mean_difference": -0.115, "mean_absolute_difference_as_percent_of_the_mean_size": 28.8, "mean_absolute_difference_in_changes_between_members_as_percent_of_their_mean_size": 116.7}, "rev-vdW-DF2 against r²SCAN+rVV10": {"on_each_member's_sign": {"agree": 2, "disagree": 0}, "on_each_pair's_order": {"agree": 1, "disagree": 0}, "mean_difference": 0.0, "mean_absolute_difference_as_percent_of_the_mean_size": 2.5, "mean_absolute_difference_in_changes_between_members_as_percent_of_their_mean_size": 33.3}, "RPBE against r²SCAN+rVV10": {"on_each_member's_sign": {"agree": 0, "disagree": 1, "too_close_to_tell": 1}, "on_each_pair's_order": {"agree": 0, "disagree": 1}, "mean_difference": 0.41, "mean_absolute_difference_as_percent_of_the_mean_size": 102.5, "mean_absolute_difference_in_changes_between_members_as_percent_of_their_mean_size": 200.0}}}]}